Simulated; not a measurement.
{"formula": "Nb2Co2InSb", "space_group": "I-42d", "property": "Mössbauer parameters", "of": {"nucleus": "121Sb"}, "method": {"name": "r²SCAN", "program": "dft", "known_error": "In our tests its isomer shifts missed 16 measured ones by 0.5 mm/s on average, and its quadrupole couplings missed 83 measured ones of various elements, three of them Sb's, by 10% in the median."}, "notes": ["The parameters are for atoms at rest. Velocities are for the γ ray of 37.13 keV. The coupling is eQVzz, for the ground level's tabulated quadrupole moment Q of −543 mb (Stone, IAEA, INDC(NDS)-0833, 2021).", "The isomer shift is against InSb, from the density at the nucleus by a straight line that is fitted to the measured shifts of 16 sites. In our tests that line put InSb itself at +0.47 mm/s, and not at zero. How well it ranks similar crystals hasn't been tested.", "Spin–orbit coupling is left out, which can move the gradients at and beside In and Sb. In our tests it moved some heavy elements' by next to nothing, and Bi's in Bi₂Se₃ by over half.", "The remaining notes are on the crystal's structure and ground state.", "In an intermetallic compound, boride, carbide or silicide of a transition metal, the gap in r²SCAN can be too wide as well as too narrow."], "structure": {"cell": {"a": 5.924, "c": 11.856}, "sites": [["Nb", "8c", 0, 0, 0.2473], ["Co", "8d", 0.2622, 0.25, 0.125], ["In", "4a", 0, 0, 0], ["Sb", "4b", 0, 0, 0.5]], "relaxed_in": "r²SCAN", "starting_structure": "a calculated one from the Open Quantum Materials Database"}, "values": {"sites": {"Sb": {"isomer_shift_mm_per_s": 3.16, "quadrupole_coupling_mm_per_s": -0.48, "Vzz_1e21_V_per_m2": 1.1, "asymmetry": 0, "Vzz_axis": "along c"}}}, "ground_state": {"method": "r²SCAN", "program": "dft", "energy_above_hull_meV_per_atom": 0, "magnetic_order": "none"}, "notes_on_the_results": {"notes": ["By Löwdin's projections, Sb's valence shell holds 1.44 s and 3.60 p electrons, of which the p orbital along the axis of Vzz holds 1.20 electrons, and the two across it 1.20 each on average. These counts move charge from anions to cations, so they compare only between sites with like neighbours, and to about 0.03 electron. In our tests an imbalance of under 0.2 electron followed the gradient poorly. In a few test crystals an s electron was worth about −19 mm/s of shift, and a p electron +1."]}, "run_times": {"this_property": ["r²SCAN single point with electric field gradients (12 atoms, 200 k-points): 18 s on 4 vCPUs (AMD EPYC).", "r²SCAN single point (12 atoms, 200 k-points): 41 s on 4 vCPUs (AMD EPYC).", "Together these used 3.9 vCPU-minutes."]}}